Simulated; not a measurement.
{"material": "amorphous Hf₀.₈B₀.₂O₁.₉ on Si", "family": "amorphous insulators on silicon, germanium and other cubic channels", "design": {"channel": "Si", "host": "Hf", "guest": "B", "share": 0.2, "nitrogen": 0}, "what": "one cell of amorphous Hf₀.₈B₀.₂O₁.₉", "formula": "Hf32B8O76", "method": "Quenched from the melt with the learned potential PET-MAD, which also gave the vibrations, and relaxed with its cell in r²SCAN (our DFT code). The gap with vibrations is from one snapshot, so its difference from the gap at rest is noisy. A gap is at Γ. It passes over one filled level for every 20 anions, and up to as many empty ones that are spread over fewer than ten atoms. The optical permittivity is from r²SCAN in VASP.", "check_against_measurements": {"summary": "This method failed its check, against internal photoemission from one group on 12 channels and photoemission from seven groups on silicon. Between channels, a change in the insulator's conduction edge over the channel's valence edge was 0.68 eV off (root mean square), where 0.5 was allowed and predicting no change gives 0.70. A change of insulator was 0.69 eV off for electrons, against 0.64, and 0.87 for holes, against 0.92. Without silica, both were about twice as far off as predicting no change. Against internal photoemission, the conduction edges of insulators other than silica lay 0.5 eV too low on silicon, on average, and 0.5 eV too high on germanium. Barriers for holes were 0.7 eV too high on average, and Al₂O₃'s and HfO₂'s on silicon 0.9 to 2.3 eV too high. Nine of the alloy channels weren't compared, SiGe among them. The channel's gap, which the barrier for electrons subtracts, is unchecked, as are the density, the permittivity and the bonds.", "properties": {}}, "caveats": ["By our own rule, a cell is partly crystallised if its cations' strongest Bragg peak is over half a perfect crystal's. Glassy ones have 0.15 to 0.4 of it, and some lie between.", "The hybrid's gaps of these glasses can miss those of real films by about 2 eV either way. Silica's is 9.9 eV against a measured 8.9 (Afanas'ev and Stesmans, 2000)."], "quench_ps": 14.7, "partly_crystallised": false, "density_g_cm3": 7.984, "optical_permittivity_zz": 3.802, "gap_ev": {"r2scan": 4.697, "hse06": 5.822, "dielectric_dependent_pbe0": 6.717, "dielectric_dependent_pbe0_with_vibrations": 6.364}, "cations": {"B": {"anions_around": 3.125, "median_bond_angstrom": 1.376}, "Hf": {"anions_around": 6.531, "median_bond_angstrom": 2.108}}, "largest_force_left_ev_angstrom": 0.06, "structure_from_learned_potential": {"lattice_angstrom": [[11.346, 0.0, 0.0], [0.0, 11.346, 0.0], [0.0, 0.0, 11.346]], "sites_fractional": [["O", 0.6657, 0.2844, 0.3406], ["O", 0.8494, 0.1196, 0.2886], ["O", 0.1928, 0.1726, 0.1275], ["O", 0.6287, 0.2699, 0.571], ["Hf", 0.5418, 0.2278, 0.0472], ["Hf", 0.5759, 0.3834, 0.8013], ["B", 0.144, 0.1534, 0.5685], ["Hf", 0.9014, 0.4435, 0.7464], ["O", 0.5792, 0.2088, 0.8634], ["O", 0.9038, 0.3155, 0.6087], ["O", 0.6785, 0.1315, 0.1259], ["Hf", 0.4065, 0.7949, 0.291], ["O", 0.4038, 0.1, 0.0339], ["O", 0.4458, 0.358, 0.9591], ["B", 0.8424, 0.9237, 0.6648], ["Hf", 0.3543, 0.9665, 0.5074], ["B", 0.3491, 0.4246, 0.9835], ["O", 0.0799, 0.422, 0.7742], ["O", 0.08, 0.0257, 0.3247], ["Hf", 0.4662, 0.1232, 0.7575], ["O", 0.5551, 0.4809, 0.6523], ["Hf", 0.3377, 0.1226, 0.218], ["O", 0.0998, 0.7714, 0.8023], ["Hf", 0.2211, 0.0873, 0.9689], ["O", 0.7378, 0.7518, 0.5037], ["O", 0.37, 0.1119, 0.3899], ["Hf", 0.5403, 0.1931, 0.442], ["O", 0.6825, 0.3349, 0.0604], ["O", 0.1098, 0.21, 0.895], ["O", 0.0671, 0.4614, 0.1462], ["O", 0.6696, 0.0601, 0.3974], ["O", 0.2718, 0.8271, 0.412], ["O", 0.2851, 0.4257, 0.1967], ["Hf", 0.0212, 0.9589, 0.4787], ["O", 0.3761, 0.839, 0.6317], ["O", 0.0887, 0.9837, 0.0339], ["O", 0.627, 0.9435, 0.0524], ["O", 0.4944, 0.9074, 0.4069], ["O", 0.0915, 0.6697, 0.2626], ["Hf", 0.6746, 0.8746, 0.3963], ["Hf", 0.1453, 0.8133, 0.9729], ["Hf", 0.2259, 0.3082, 0.7815], ["O", 0.6052, 0.5177, 0.9147], ["Hf", 0.1844, 0.6583, 0.4305], ["O", 0.2391, 0.3797, 0.9635], ["O", 0.3187, 0.634, 0.2865], ["O", 0.4173, 0.3062, 0.7145], ["O", 0.037, 0.5543, 0.4508], ["Hf", 0.3909, 0.4469, 0.5905], ["O", 0.748, 0.378, 0.8076], ["Hf", 0.6808, 0.6121, 0.2727], ["Hf", 0.6122, 0.629, 0.556], ["Hf", 0.9883, 0.0418, 0.1814], ["O", 0.3734, 0.9495, 0.1935], ["O", 0.9237, 0.3883, 0.9478], ["O", 0.2888, 0.4818, 0.7349], ["O", 0.8396, 0.6154, 0.3656], ["O", 0.9516, 0.2178, 0.1249], ["Hf", 0.9568, 0.5096, 0.2852], ["B", 0.7995, 0.0804, 0.3982], ["O", 0.3633, 0.5424, 0.0131], ["Hf", 0.2097, 0.5774, 0.1209], ["O", 0.5052, 0.7638, 0.9194], ["Hf", 0.7873, 0.2758, 0.2122], ["O", 0.037, 0.7838, 0.4809], ["O", 0.9882, 0.6061, 0.6904], ["O", 0.9194, 0.6595, 0.1589], ["O", 0.1492, 0.6131, 0.9476], ["Hf", 0.7705, 0.4778, 0.9942], ["O", 0.7035, 0.6412, 0.08], ["O", 0.5069, 0.9753, 0.8429], ["O", 0.8691, 0.7998, 0.6691], ["Hf", 0.1522, 0.5949, 0.7682], ["Hf", 0.9037, 0.6647, 0.5304], ["O", 0.6201, 0.7152, 0.7044], ["O", 0.3022, 0.1393, 0.814], ["B", 0.3474, 0.7253, 0.6118], ["O", 0.9672, 0.7921, 0.9853], ["O", 0.2836, 0.5056, 0.4564], ["O", 0.9718, 0.8496, 0.2071], ["O", 0.846, 0.9606, 0.4225], ["Hf", 0.5243, 0.6275, 0.0304], ["B", 0.9233, 0.214, 0.546], ["Hf", 0.4008, 0.4652, 0.3074], ["B", 0.9987, 0.7343, 0.2123], ["Hf", 0.7518, 0.3666, 0.4882], ["Hf", 0.8152, 0.7982, 0.0843], ["O", 0.1962, 0.2456, 0.6191], ["O", 0.7678, 0.8076, 0.9046], ["O", 0.7962, 0.5228, 0.5966], ["O", 0.4386, 0.347, 0.4435], ["Hf", 0.0582, 0.321, 0.0308], ["O", 0.488, 0.767, 0.137], ["O", 0.4615, 0.2461, 0.2072], ["Hf", 0.9199, 0.7347, 0.8238], ["O", 0.8245, 0.9823, 0.0958], ["O", 0.8848, 0.3617, 0.3562], ["O", 0.8512, 0.5805, 0.8652], ["O", 0.2857, 0.9204, 0.9348], ["O", 0.7235, 0.7988, 0.2474], ["B", 0.7091, 0.0211, 0.0912], ["O", 0.5325, 0.5302, 0.1988], ["O", 0.4282, 0.6409, 0.5753], ["O", 0.8259, 0.1708, 0.491], ["O", 0.4732, 0.0793, 0.5879], ["Hf", 0.449, 0.908, 0.0194], ["O", 0.6464, 0.5028, 0.4208], ["O", 0.5572, 0.704, 0.3733], ["Hf", 0.6307, 0.8489, 0.8037], ["O", 0.936, 0.9904, 0.6358], ["O", 0.0301, 0.1612, 0.5221], ["O", 0.8091, 0.4621, 0.1779], ["O", 0.7314, 0.9552, 0.6967], ["O", 0.2402, 0.7519, 0.1043], ["O", 0.187, 0.0392, 0.5542], ["O", 0.2308, 0.6831, 0.6153]]}, "structure_after_r2scan": {"lattice_angstrom": [[11.325, 0.079, 0.082], [0.079, 11.382, -0.031], [0.082, -0.031, 11.318]], "sites_fractional": [["O", 0.6654, 0.2811, 0.3448], ["O", 0.846, 0.1176, 0.2896], ["O", 0.194, 0.1762, 0.1274], ["O", 0.6271, 0.2694, 0.5775], ["Hf", 0.5424, 0.2301, 0.0462], ["Hf", 0.5801, 0.3828, 0.7978], ["B", 0.1425, 0.1514, 0.5692], ["Hf", 0.9032, 0.4449, 0.7441], ["O", 0.5831, 0.2104, 0.8625], ["O", 0.9034, 0.3143, 0.6082], ["O", 0.6758, 0.1311, 0.1271], ["Hf", 0.4072, 0.7943, 0.2914], ["O", 0.4063, 0.1, 0.0371], ["O", 0.4461, 0.3583, 0.9583], ["B", 0.8412, 0.9245, 0.6656], ["Hf", 0.3549, 0.9661, 0.5077], ["B", 0.349, 0.4265, 0.9824], ["O", 0.0808, 0.4229, 0.7726], ["O", 0.0792, 0.0242, 0.3232], ["Hf", 0.4722, 0.1244, 0.7575], ["O", 0.5574, 0.4823, 0.6514], ["Hf", 0.3384, 0.1257, 0.2188], ["O", 0.1009, 0.7714, 0.8018], ["Hf", 0.2228, 0.0891, 0.9697], ["O", 0.7378, 0.7531, 0.5046], ["O", 0.3714, 0.1133, 0.3908], ["Hf", 0.5402, 0.1917, 0.4475], ["O", 0.6835, 0.3341, 0.0621], ["O", 0.1128, 0.212, 0.8954], ["O", 0.0664, 0.4606, 0.147], ["O", 0.6691, 0.0591, 0.4025], ["O", 0.2713, 0.828, 0.4133], ["O", 0.2851, 0.4287, 0.194], ["Hf", 0.022, 0.9571, 0.4781], ["O", 0.3739, 0.8381, 0.6313], ["O", 0.0876, 0.9874, 0.0328], ["O", 0.6264, 0.9427, 0.0532], ["O", 0.4946, 0.908, 0.4047], ["O", 0.0894, 0.6691, 0.2613], ["Hf", 0.6758, 0.8742, 0.3967], ["Hf", 0.1444, 0.8164, 0.9714], ["Hf", 0.2284, 0.308, 0.7809], ["O", 0.6062, 0.5151, 0.9142], ["Hf", 0.1846, 0.6582, 0.4286], ["O", 0.239, 0.383, 0.9629], ["O", 0.3183, 0.635, 0.2859], ["O", 0.419, 0.3063, 0.7127], ["O", 0.0383, 0.5532, 0.4494], ["Hf", 0.3937, 0.448, 0.5892], ["O", 0.7522, 0.3776, 0.8079], ["Hf", 0.6827, 0.6096, 0.2701], ["Hf", 0.612, 0.6299, 0.5541], ["Hf", 0.9845, 0.0387, 0.1821], ["O", 0.3726, 0.9508, 0.1957], ["O", 0.9253, 0.3876, 0.9515], ["O", 0.2901, 0.4815, 0.7343], ["O", 0.8404, 0.6176, 0.3653], ["O", 0.95, 0.216, 0.1263], ["Hf", 0.9565, 0.5078, 0.2867], ["B", 0.7986, 0.079, 0.4007], ["O", 0.3636, 0.5441, 0.0108], ["Hf", 0.2072, 0.5784, 0.1182], ["O", 0.5054, 0.764, 0.9188], ["Hf", 0.7861, 0.2745, 0.213], ["O", 0.0359, 0.7824, 0.4804], ["O", 0.989, 0.6069, 0.689], ["O", 0.9176, 0.6591, 0.1571], ["O", 0.1475, 0.6138, 0.9468], ["Hf", 0.7714, 0.4764, 0.9944], ["O", 0.7022, 0.6411, 0.0778], ["O", 0.5072, 0.9772, 0.8442], ["O", 0.8683, 0.8008, 0.671], ["Hf", 0.1525, 0.594, 0.7669], ["Hf", 0.9035, 0.6651, 0.53], ["O", 0.6184, 0.7166, 0.7023], ["O", 0.3088, 0.1414, 0.8173], ["B", 0.3459, 0.7252, 0.6099], ["O", 0.9659, 0.7953, 0.9843], ["O", 0.2859, 0.5059, 0.4562], ["O", 0.9702, 0.8484, 0.2075], ["O", 0.8472, 0.9593, 0.4227], ["Hf", 0.5239, 0.6275, 0.0285], ["B", 0.9227, 0.2127, 0.5452], ["Hf", 0.4009, 0.4635, 0.3048], ["B", 0.9956, 0.7326, 0.2117], ["Hf", 0.7505, 0.3654, 0.4901], ["Hf", 0.8123, 0.7982, 0.0827], ["O", 0.1945, 0.2419, 0.6212], ["O", 0.7661, 0.8053, 0.9041], ["O", 0.7979, 0.523, 0.5959], ["O", 0.441, 0.347, 0.4431], ["Hf", 0.0585, 0.319, 0.0341], ["O", 0.4874, 0.767, 0.1364], ["O", 0.458, 0.2522, 0.2057], ["Hf", 0.9203, 0.7342, 0.824], ["O", 0.823, 0.9816, 0.0952], ["O", 0.8832, 0.3608, 0.3566], ["O", 0.8533, 0.5798, 0.8658], ["O", 0.2867, 0.9218, 0.9362], ["O", 0.7227, 0.7975, 0.2469], ["B", 0.7074, 0.0208, 0.0918], ["O", 0.5324, 0.532, 0.1978], ["O", 0.4282, 0.6404, 0.5743], ["O", 0.825, 0.1696, 0.4925], ["O", 0.4737, 0.0754, 0.5886], ["Hf", 0.4482, 0.9086, 0.0212], ["O", 0.6491, 0.5019, 0.4193], ["O", 0.5581, 0.7035, 0.3748], ["Hf", 0.6299, 0.8483, 0.8038], ["O", 0.9351, 0.9903, 0.636], ["O", 0.0303, 0.1601, 0.5204], ["O", 0.805, 0.4633, 0.1813], ["O", 0.7294, 0.957, 0.6974], ["O", 0.2377, 0.7525, 0.1017], ["O", 0.1862, 0.0375, 0.5547], ["O", 0.2296, 0.6832, 0.6137]]}, "run_times": ["r²SCAN and HSE06 on the channel's crystal in our DFT code (8 atoms): 26 s on 16 vCPUs (Intel Xeon).", "melt, quench and vibrations of the glass with PET-MAD, 6 runs (116 atoms): 1,076 to 4,463 s each on 4 vCPUs (AMD EPYC, Intel Xeon).", "r²SCAN relaxation of the glass in our DFT code, 6 runs (116 atoms): 196 to 1,174 s each on 16 vCPUs (AMD EPYC, Intel Xeon).", "levels of the glass in our DFT code, once with HSE06 and twice with dielectric-dependent PBE0, 6 runs (116 atoms): 834 to 1,668 s each on 16 vCPUs (Intel Xeon).", "melt and quench of the insulator on the channel with PET-MAD, 10 runs (220 atoms): 601 to 1,314 s each on 16 vCPUs (AMD EPYC, Intel Xeon).", "r²SCAN relaxation of the stack in our DFT code, 10 runs (220 atoms): 128 to 435 s each on 16 vCPUs (AMD EPYC, Intel Xeon)."]}